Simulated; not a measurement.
{"conductor": "Mo (bcc)", "boundary": "Σ5 (210)[001] symmetric tilt boundary", "disorientation_deg": 36.9, "guest": "Cl", "series": ["The resistance that guests add to the Σ5 (210)[001] symmetric tilt boundary of Mo (bcc)", "The resistance that Cl adds to conductors' grain boundaries"], "method": "Landauer transmission at zero bias between two semi-infinite perfect crystals, from plane-wave PAW DFT in our DFT code, in r²SCAN, PBEsol and LAK (the meta-GGA of Lebeda, Aschebrock and Kümmel), all on one structure. The junction's potential comes from a slab of 277 atoms, with about 15 Å or more of each crystal, k-points that span 38 Å or more, a Gaussian smearing of 0.1 eV and no search for lower electronic states. Each crystal's potential comes from a bulk run of its own. The plane waves fade out smoothly around 450 eV in r²SCAN, 390 eV in PBEsol and 570 eV in LAK. The conductance per area, G, is averaged over the electrons' energies at 300 K, with the atoms at rest, and is summed over 345 inequivalent k-points in r²SCAN, which the program refined. With G₁ and G₂ the perfect crystals' ballistic conductances, the specific resistance is 1/G − (1/G₁ + 1/G₂)/2, a formula that takes the arriving electrons' directions to be randomised. 1 fΩ m² is 10⁻¹⁵ Ω m². Those sizes and methods are of the cell with 1.13 guests per nm². The clean boundary has the same cutoffs, in its own repeat.", "structure_found_by": "The clean boundary is flat, ordered and at 0 K. 8,089 trials on interatomic potentials, ranked by the learned potential PET-MAD, proposed its forms. r²SCAN relaxed the best in a periodic bicrystal, whose boundaries are about 13 Å apart, and this is the lowest that ended soundly, or the simplest that ties with it. It was then set between two perfect crystals at r²SCAN's lattice, which were held at the offset of that bicrystal's grains, and r²SCAN relaxed the 19 Å between them again, in a slab with about 7 Å or more of each. At 1.13 guests per nm², a learned potential proposed the guest's sites, r²SCAN relaxed 8 of them, and the lowest sound one was taken. Every cell was relaxed as a bicrystal with guests at one of its two boundaries, whose grains could part and slide, and then between perfect crystals as the clean one was. The guests are an ordered array, and not a random one. The dilute guest had no moment over 0.1 μB, so no cell has spin.", "tests": "On 15 ordered grain boundaries in 11 conductors, 25 Å of each crystal in the slab changed the resistance by at most 0.5%. Relaxing a region about 10 Å thicker around each of those boundaries changed its resistance by at most 2%. As a second code, SIESTA with TBtrans repeated 200 of our smaller ordered boundaries in PBEsol, on the same structures and by the same formula. Of those, 95 had a guest, and 183 were drawn at random. It gave no result on 2 more. Our DFT code's whole resistance differed from SIESTA's by a median 1.3%, and by at most 20%. In seven null tests, in which the guest was the host's own atom in a shaken supercell, the resistance came within 1.5% of the clean boundary's, and our margin for a real change is twice that. Without the refined run, what the guests add in the main method moved by a median 0.2% of the clean boundary's resistance, and by at most 3%, in 51 cells of 19 cases. A null test at copper's coherent twin was then 3.6% off, so without that run the margin is 7% at a boundary that reflects under a tenth.", "lab_check": "We found no usable measurement of what a known amount of an impurity adds to a boundary's resistance. On elemental metals' clean boundaries this method missed its lab check, as in earlier studies, since real polycrystals resisted up to several times as much.", "the_dilute_site": {"about": "In r²SCAN, PBEsol and RPBE, on r²SCAN's structures, scaled to each method's lattice, at a fixed length and at 0 K. A negative energy favours the boundary over the guest's lowest site in the bulk. In 20 tests, twice the area moved such an energy by about 0.04 eV on average (3 to 6% of the mean size), and by 0.2 eV at most. The lab check above isn't of these energies.", "sort": "in place of Mo", "distance_from_the_boundary's_plane_A": 0.0, "segregation_energy_eV": {"r²SCAN": -2.71, "PBEsol": -2.35, "RPBE": -2.34}}, "by_coverage": [{"guests_per_nm2": 1.13, "guests'_spacing_along_their_rows_and_between_those_A": [7.0, 12.6], "doubts": ["Some of these results are doubtful; see the notes after them."], "results": {"r²SCAN": {"specific_resistance_fOhm_m2": 0.901, "conductance_per_fOhm_m2": 0.5795, "perfect_crystal's_ballistic_conductance_per_fOhm_m2": 1.21, "percent_of_channels_reflected": 52.2, "program's_estimate_of_the_k_sum's_error_in_the_conductance_percent": 0.8}, "PBEsol": {"specific_resistance_fOhm_m2": 0.861, "conductance_per_fOhm_m2": 0.6026, "perfect_crystal's_ballistic_conductance_per_fOhm_m2": 1.25, "percent_of_channels_reflected": 51.9, "program's_estimate_of_the_k_sum's_error_in_the_conductance_percent": 0.8}, "LAK": {"specific_resistance_fOhm_m2": 0.947, "conductance_per_fOhm_m2": 0.5546, "perfect_crystal's_ballistic_conductance_per_fOhm_m2": 1.17, "percent_of_channels_reflected": 52.5, "program's_estimate_of_the_k_sum's_error_in_the_conductance_percent": 0.8}}, "clean_boundary's_specific_resistance_fOhm_m2": {"r²SCAN": 0.946, "PBEsol": 0.908, "LAK": 0.991}, "added_resistance_fOhm_m2": {"r²SCAN": -0.045, "PBEsol": -0.047, "LAK": -0.045}, "added_as_percent_of_the_clean": {"r²SCAN": -5, "PBEsol": -5, "LAK": -5}, "agreement": "All 3 methods with a value have it lower the resistance, by 5%.", "in_r²SCAN": {"guest's_neighbours_within_1.25_times_its_shortest_bonds_A": {"Mo": [2.42, 2.43, 2.44, 2.45, 2.54, 2.56]}, "widening_over_the_clean_boundary_A": -0.01, "grains'_slide_from_the_start_A": 0.18, "largest_change_in_a_distance_under_3.5_A_from_the_start_A": 0.07, "guest's_Bader_charge_e": -0.9}, "notes_on_the_results": {"doubts": ["In r²SCAN and PBEsol and LAK this cell or the clean one lacks the second, refined self-consistent run, so their difference is less sure."]}}], "the_boundary": {"about": "In r²SCAN, for the clean boundary in the periodic bicrystal. A bond joins atoms within 3.8 Å. An atom is disturbed if its neighbours lie, as a root mean square, over a tenth of the shortest bond from their places in either grain.", "lattice_constants_A": [3.151, 3.151, 3.151], "energy_J_m2": 2.16, "excess_volume_A3_per_A2": 0.24, "repeat's_area_A2": 88.8, "the_boundary's_plane_is": "no mirror or glide plane", "disturbed_atoms_per_nm2": 34.9, "net_bonds_missing_per_nm2": 2.3, "shortest_distances_A": {"bicrystal": {"Mo–Mo": 2.51}, "bulk": {"Mo–Mo": 2.73}}}, "structure_at_1.13_guests_per_nm2": {"guest's_place_among_the_atoms_between_counted_from_0": 54, "repeat_in_the_plane_A": [[12.6031, 0.0, 0.0], [0.0, 7.0453, 0.0]], "lower_crystal": {"fills_the_heights_below_A": 3.377, "vectors_A": [[3.1508, 0.0, 0.0], [0.0, 7.0453, 0.0], [-1.5754, 2.1136, 0.7045]], "atoms_A": [["Mo", 2.386, 0.007, 6.547]]}, "atoms_between_A": [["Mo", 8.689, 5.644, 3.726], ["Mo", 11.841, 5.644, 3.729], ["Mo", 2.388, 5.645, 3.731], ["Mo", 5.538, 5.644, 3.73], ["Mo", 7.109, 0.713, 4.436], ["Mo", 10.262, 0.714, 4.43], ["Mo", 0.811, 0.714, 4.434], ["Mo", 3.96, 0.713, 4.434], ["Mo", 5.538, 2.823, 5.142], ["Mo", 8.69, 2.825, 5.136], ["Mo", 11.843, 2.822, 5.136], ["Mo", 2.39, 2.824, 5.142], ["Mo", 3.96, 4.944, 5.844], ["Mo", 7.109, 4.943, 5.838], ["Mo", 10.263, 4.946, 5.844], ["Mo", 0.812, 4.944, 5.84], ["Mo", 11.843, 0.008, 6.552], ["Mo", 8.684, 0.011, 6.547], ["Mo", 2.388, 0.009, 6.561], ["Mo", 5.535, 0.008, 6.556], ["Mo", 10.261, 2.115, 7.248], ["Mo", 0.812, 2.119, 7.258], ["Mo", 3.962, 2.117, 7.257], ["Mo", 7.108, 2.121, 7.255], ["Mo", 11.842, 4.228, 7.932], ["Mo", 8.688, 4.227, 7.934], ["Mo", 2.389, 4.227, 7.951], ["Mo", 5.539, 4.227, 7.945], ["Mo", 0.813, 6.36, 8.676], ["Mo", 10.266, 6.359, 8.672], ["Mo", 7.108, 6.363, 8.664], ["Mo", 3.956, 6.361, 8.676], ["Mo", 11.834, 1.405, 9.363], ["Mo", 8.684, 1.397, 9.374], ["Mo", 2.389, 1.393, 9.392], ["Mo", 5.529, 1.394, 9.383], ["Mo", 10.244, 3.538, 10.017], ["Mo", 0.796, 3.542, 10.033], ["Mo", 7.11, 3.531, 10.029], ["Mo", 3.968, 3.524, 10.033], ["Mo", 11.859, 5.636, 10.671], ["Mo", 8.706, 5.664, 10.714], ["Mo", 5.596, 5.661, 10.739], ["Mo", 2.505, 5.647, 10.77], ["Mo", 0.799, 0.742, 11.559], ["Mo", 10.166, 0.742, 11.562], ["Mo", 7.009, 0.666, 11.645], ["Mo", 3.902, 0.661, 11.666], ["Mo", 11.741, 2.806, 12.032], ["Mo", 8.606, 2.833, 12.04], ["Mo", 2.319, 2.907, 12.055], ["Mo", 5.482, 2.884, 12.047], ["Mo", 10.27, 5.137, 12.844], ["Mo", 7.543, 5.258, 13.041], ["Cl", 12.476, 6.159, 13.095], ["Mo", 4.832, 5.263, 13.157], ["Mo", 2.104, 5.168, 13.342], ["Mo", 10.001, 2.898, 14.131], ["Mo", 0.591, 2.827, 14.143], ["Mo", 6.844, 2.886, 14.136], ["Mo", 3.724, 2.845, 14.142], ["Mo", 8.424, 0.672, 14.527], ["Mo", 5.317, 0.676, 14.541], ["Mo", 11.534, 0.749, 14.619], ["Mo", 2.16, 0.757, 14.624], ["Mo", 9.829, 5.659, 15.41], ["Mo", 6.741, 5.674, 15.448], ["Mo", 3.631, 5.678, 15.475], ["Mo", 0.478, 5.647, 15.508], ["Mo", 11.535, 3.555, 16.143], ["Mo", 8.362, 3.537, 16.148], ["Mo", 5.222, 3.545, 16.154], ["Mo", 2.089, 3.554, 16.163], ["Mo", 9.944, 1.406, 16.793], ["Mo", 0.497, 1.42, 16.816], ["Mo", 6.803, 1.408, 16.802], ["Mo", 3.648, 1.412, 16.811], ["Mo", 11.52, 6.373, 17.504], ["Mo", 8.378, 6.374, 17.507], ["Mo", 2.066, 6.374, 17.512], ["Mo", 5.224, 6.377, 17.519], ["Mo", 9.945, 4.241, 18.23], ["Mo", 0.49, 4.243, 18.249], ["Mo", 6.793, 4.242, 18.239], ["Mo", 3.644, 4.242, 18.25], ["Mo", 11.521, 2.135, 18.923], ["Mo", 8.371, 2.132, 18.925], ["Mo", 2.07, 2.13, 18.933], ["Mo", 5.224, 2.136, 18.929], ["Mo", 9.944, 0.023, 19.622], ["Mo", 0.489, 0.024, 19.629], ["Mo", 3.647, 0.026, 19.636], ["Mo", 6.797, 0.023, 19.628], ["Mo", 5.223, 4.959, 20.345], ["Mo", 2.069, 4.962, 20.339], ["Mo", 11.52, 4.959, 20.341], ["Mo", 8.372, 4.959, 20.338], ["Mo", 6.794, 2.839, 21.042], ["Mo", 3.641, 2.841, 21.047], ["Mo", 0.489, 2.837, 21.045], ["Mo", 9.943, 2.839, 21.04], ["Mo", 8.373, 0.729, 21.748], ["Mo", 5.223, 0.729, 21.748], ["Mo", 2.07, 0.73, 21.752], ["Mo", 11.521, 0.73, 21.748], ["Mo", 9.944, 5.661, 22.452], ["Mo", 6.794, 5.66, 22.453], ["Mo", 3.642, 5.66, 22.456], ["Mo", 0.491, 5.66, 22.453]], "upper_crystal": {"fills_the_heights_above_A": 22.806, "vectors_A": [[-3.1508, 0.0, 0.0], [0.0, -7.0453, 0.0], [1.5754, -2.1136, 0.7045]], "atoms_A": [["Mo", 3.644, 0.023, 19.635]]}}, "run_times": ["r²SCAN relaxation between two leads, in our DFT code (189 atoms): 23 s on one H200.", "r²SCAN relaxation of a bicrystal and its third vector, in our DFT code, 2 runs (146 atoms): 109 to 372 s each on 32 vCPUs (Intel Xeon).", "r²SCAN relaxation between two leads, in our DFT code (189 atoms): 738 s on 32 vCPUs (Intel Xeon).", "r²SCAN transmission in our DFT code (277 atoms): 504 s on one H100.", "PBEsol transmission in our DFT code (277 atoms): 601 s on one H100.", "LAK transmission in our DFT code, 2 runs (277 atoms): 620 to 655 s each on one H100.", "r²SCAN transmission in our DFT code (277 atoms): 12,319 s on 32 vCPUs (Intel Xeon).", "PBEsol transmission in our DFT code (277 atoms): 7,174 s on 32 vCPUs (AMD EPYC).", "transmission in our DFT code, with no result as it passed its time limit: 36,004 s on 32 vCPUs (Intel Xeon)."]}